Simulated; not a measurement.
{"formula": "CrTi3S6", "space_group": "P-31c", "property": "band gap", "method": {"name": "HSE06, without phonons or spin–orbit coupling", "program": "dft", "known_error": "In our tests on 44 magnetic insulators of 3d metals, HSE06 missed the measured gap, mostly an edge of absorption, by 0.7 eV on average, and was usually too wide."}, "notes": ["HSE06's band edges were sought on its k-mesh, at points where the ground state's bands lie at or near their edges, and where its own levels pointed to a narrower gap. So a place that symmetry doesn't fix is usually taken from those bands, and is only rough.", "HSE06 can open a false gap in a magnetic chalcogenide, pnictide or intermetallic compound of V, Cr, Fe, Co or Ni that is really a metal, or make a real gap far too wide: in one of our tests three times the measured one.", "Coordinates of k are in the reciprocal axes of the conventional cell.", "The remaining notes are on the crystal's structure and ground state.", "Without a U, r²SCAN can turn an insulating sulfide or selenide with moments into a metal, as r²SCAN did GaV₄S₈ in our tests, though most such metals had no gap in HSE06 either.", "r²SCAN can give a metal moments that are too large, or that the real one lacks, and can choose the wrong order."], "caution": "Some of these results are doubtful; see the notes after them.", "values": {"band_gap_eV": 0.2, "gap_type": "indirect", "valence_top_at": "M", "conduction_bottom_at": "near k = (0.61, −0.24, 0.04)", "least_direct_gap_eV": 0.49, "least_direct_gap_at": "near k = (0.53, −0.15, 0.08)"}, "structure": {"cell": {"a": 5.915, "c": 11.682}, "sites": [["Cr", "2c", "1/3", "2/3", 0.25], ["Ti", "2b", 0, 0, 0], ["Ti", "4f", "1/3", "2/3", 0.508], ["S", "12i", 0.0065, 0.3362, 0.1236]], "relaxed_in": "r²SCAN", "starting_structure": "a calculated one from the Open Quantum Materials Database"}, "ground_state": {"method": "r²SCAN", "program": "dft", "energy_above_hull_meV_per_atom": 2, "band_gap_eV": 0.0, "magnetic_order": "antiferromagnetic"}, "notes_on_the_results": {"notes": ["HSE06's state is the lower of two that were found with the d or f orbitals filled differently, by 6 meV per atom."]}, "run_times": {"this_property": ["HSE06 single point with band energies (20 atoms, 48 k-points, bands at 5 k-points, spin-polarised): 3.0 min on 16 vCPUs (AMD EPYC).", "HSE06 single point with band energies, 6 runs (20 atoms, 48 k-points, spin-polarised): from 1.7 min (bands at 1 k-point) to 4.3 min (bands at 5 k-points) on 32 vCPUs, summing to 18 min.", "PBEsol+U single point (20 atoms, 12 k-points, spin-polarised): 2.3 min on 4 vCPUs (Intel Xeon).", "PBEsol+U search for the lowest filling of the orbitals (20 atoms, 12 k-points, spin-polarised, light settings): 8.2 min on 4 vCPUs (Intel Xeon).", "PBEsol+U single point, 5 runs (20 atoms, 12 k-points, spin-polarised): 23 to 39 s each on 4 vCPUs, summing to 2.4 min.", "Together these used 11 vCPU-hours."]}}